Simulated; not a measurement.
{"formula": "MgGa2SnAs4", "space_group": "I-42m", "property": "point defect", "of": {"defect": "Cr on Sn's site"}, "method": {"name": "r²SCAN+rVV10 supercell at one k-point, searched from several starting structures in PBEsol, corrected for its size, and set against HSE06's band edges", "program": "VASP 6.6.1, with our DFT code for the band edges and the permittivity, and pydefect 0.10.1 for the correction", "known_error": "Twenty-nine levels of Ti to Cu, nearly all in tetrahedral semiconductors, were 0.2 eV from measured ones on average, but both in gaps of over 3.5 eV were 0.8 too high; formation energies were 0.5 eV off for Schottky and Frenkel pairs, nearly all in halides, and a like calculation of neutral oxygen vacancies was 0.8 eV off."}, "notes": ["Charges from +2 to −4 were calculated, in a supercell of 48 atoms whose images lie 10.9 Å apart. There, at one mean-value k-point, away from Γ, VASP relaxed 35 defect structures with PBEsol, and then, with r²SCAN+rVV10, the best at each charge that the defect held. A relaxation stops, often at its first step in the second functional, once it is predicted to gain under 4 meV more in the first or 8 meV in the second, and that gain is counted. One that runs out of steps may have up to 50 meV left. The size correction (after Kumagai and Oba) uses a static permittivity of 13.2 to 13.4 by axis.", "The remaining notes are on the crystal's structure and ground state.", "With spin–orbit coupling a gap in r²SCAN+rVV10 is usually too narrow, so it needn't be nearer the real one than the gap without."], "caution": "Some of these results are doubtful; see the notes after them.", "structure": {"cell": {"a": 5.819, "c": 11.735}, "sites": [["Mg", "2a", 0, 0, 0], ["Ga", "4d", 0, 0.5, 0.25], ["Sn", "2b", 0, 0, 0.5], ["As", "8i", 0.2471, 0.2471, 0.1333]], "relaxed_in": "r²SCAN+rVV10", "starting_structure": "a calculated one from the Alexandria database"}, "values": {"host_band_gap_eV": 1.17, "stable_charges": [0, -1], "further_charges_may_be_stable": true, "transition_levels": [{"charges": "0/-1", "above_valence_band_eV": 0.52, "below_conduction_band_eV": 0.64}], "formation_energy_with_fermi_level_at_valence_band_top_eV": {"+1": 2.11, "0": 1.7, "-1": 2.23, "-2": 3.63}, "formation_energy_with_fermi_level_in_mid_gap_eV": 1.64, "growth_for_these_energies": {"favours_the_defect": "most", "chemical_potentials_from_elements_at_0_K_eV": {"Cr": -0.76, "Sn": -0.22}, "in_equilibrium_with": ["the phases into which the crystal would decompose, in its place", "solid MgSnAs₂ from the Materials Project", "solid CrAs from the Materials Project", "solid Mg₃As₂ from the Materials Project", "solid MgAs₄ from the Materials Project"]}, "unpaired_electrons": {"0": 2, "-1": 3}, "capture_of_a_carrier": {"charge_before": 0, "captures": "electron", "zero_phonon_line_eV": 0.64, "relaxation_energy_eV": 0.17, "mean_phonon_energy_meV": 22, "huang_rhys_factor": 8.0, "classical_barrier_to_nonradiative_capture_eV": 0.31, "emission_peak_if_radiative_eV": 0.47, "emission_width_at_300_K_eV": 0.23}}, "ground_state": {"method": "r²SCAN+rVV10", "program": "our DFT code", "energy_above_hull_meV_per_atom": 24, "magnetic_order": "none"}, "notes_on_the_results": {"notes": ["Aligned by the mean electrostatic potential, HSE06's valence-band top lies 0.17 eV below r²SCAN+rVV10's, and its conduction-band bottom 0.19 eV above r²SCAN+rVV10's, whose gap is 0.81 eV with the supercell's settings. These values leave out spin–orbit coupling, which narrows the ground state's gap by 0.10 eV. Unless it is said below, a deep level stays put while those edges move, so its depth changes by that edge's shift.", "No positive state was found to be stable in the gap (though the crossing (+1/0) lies only 0.41 eV inside the valence band).", "At a charge of 0, with two unpaired electrons and 81% of the atoms' spin on one Cr, it has 4 As at 2.42 Å, where Sn had 4 As at 2.60 Å. At a charge of −1, with three unpaired electrons and 85% of the atoms' spin on one Cr, it has 4 As at 2.46 Å, where Sn had 4 As at 2.60 Å.", "These energies put the crystal 24 meV per atom above its competing phases of other formulas, which is within the functional's error, so it is taken as level with them, which narrows the chemical potentials' range or fixes them.", "At a charge of 0 the defect can capture an electron from the conduction-band bottom, which frees 0.64 eV. The atoms then move, by 2.5 amu^½ Å in mass-weighted distance, and give 0.17 eV to phonons, so the emission peaks at 0.47 eV. Of that relaxation, 0.04 eV is the correction for the cell's size, mostly for the ions' polarisation beyond it. The motion and its forces are only those within the cell. By the forces that set off that motion, the phonons' mean energy is 22 meV, and so the Huang–Rhys factor is 8.0. That makes the band 0.15 eV wide at half its height in the cold, and 0.23 eV at 300 K. The two states' parabolas cross 0.31 eV up, which is the classical barrier to capture without light. Any error in HSE06's gap passes into these energies. Stiff modes rule the phonons' mean energy, so the Huang–Rhys factor is a lower bound. This isn't the light of a transition within Cr's own d or f shells, which wasn't calculated. In our tests in GaN, this method's emission peaks were 0.15 to 0.9 eV too low.", "Where Cr has a partly filled d or f shell, its levels are less sure, since r²SCAN misplaces such a shell. At a charge of +2 a state with two unpaired electrons lay lowest in PBEsol, but had some of its charge in a band. So the one that was kept, with no unpaired electrons, may be an excited state, and that charge more stable than it seems. At a charge of −3 a state with three unpaired electrons lay lowest in PBEsol, but had some of its charge in a band. So the one that was kept, with five unpaired electrons, may be an excited state, and that charge more stable than it seems.", "These numbers aren't settled, and are only for information. With the Fermi level at the valence-band top, the formation energy came out at 10.19 eV at a charge of −4.", "With the Fermi level at the valence-band top, the formation energy is 2.94 eV at a charge of +2 and 5.73 eV at −3. By these runs those charges are never stable, and in a larger cell the defect may not keep them.", "At a charge of +1, where it isn't stable, the last carriers may be the band's own, which only so small a cell holds near the defect. Only the nearest neighbours are listed, so longer bonds may be left out.", "The remaining notes are on the crystal's structure and ground state.", "At its size, the gap in r²SCAN+rVV10 is typically 20 to 40% too narrow, by our tests, and can be under half the real one."]}, "run_times": {"this_property": ["Our DFT code, r²SCAN single point, 2 runs (8 atoms): 5 s (75 k-points) and 13 s (200 k-points) on 4 vCPUs (Intel Xeon).", "Our DFT code, r²SCAN single point with band energies, 3 runs (8 atoms): from 6 s (5×5×5 k-mesh, bands at 4 k-points) to 12 s (147 k-points, bands at 70 k-points) on 4 vCPUs, summing to 28 s.", "Our DFT code, HSE06 single point with band energies (8 atoms, 75 k-points, bands at 1 k-point): 58 s on 16 vCPUs (Intel Xeon).", "Our DFT code, r²SCAN DFPT Γ-point phonons, permittivity and Born charges with their ground state (8 atoms, 147 k-points, further k-points of its own for the field's response): 62 s on 16 vCPUs (AMD EPYC).", "pydefect, finite-size charge corrections, 40 runs: 2 to 4 s each on 4 vCPUs, summing to 1.7 min.", "Its runs, timed or not, include those on the perfect crystal, and any on an element, but not those behind its hull of competing phases."]}}